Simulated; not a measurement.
{"material": "amorphous Ni₅₄Pt₂₈Al₁₈", "nominal_atomic_percent": {"Al": 18.0, "Ni": 54.0, "Pt": 28.0}, "how_its_cells_were_made": "The learned potential PET-MAD-S 1.6 cooled 6 melts of about 100 atoms (starting temperature 1800 to 2200 K) at 19 to 200 K/ps, with its pressure corrected to DFT's, to 45% of their starting temperature, and then to 300 K in a few ps. VASP, in r²SCAN at one k-point, without spin, then relaxed each glass's atoms and volume at 0 K. So fast a quench leaves more disorder than a real glass has, and the composition may really crystallise or unmix.", "cell": "Number 3 of 6. One cell's values scatter about the glass's.", "atoms_in_the_cell": {"Al": 18, "Ni": 54, "Pt": 28}, "structure": {"method": "A learned potential's quench, relaxed in r²SCAN by VASP.", "cubic_cell_side_angstrom": 10.804, "positions_angstrom": {"Al": [[6.41, 3.55, 4.35], [3.46, 6.01, 9.71], [2.63, 8.34, 3.64], [3.7, 5.48, 3.16], [9.99, 5.63, 4.49], [0.58, 1.25, 2.58], [7.29, 7.1, 2.6], [0.36, 10.02, 9.31], [4.98, 2.47, 0.05], [9.86, 1.44, 9.95], [10.66, 2.7, 6.93], [1.4, 3.25, 10.65], [8.2, 4.4, 0.72], [6.82, 0.77, 8.07], [10.24, 6.37, 8.77], [3.06, 2.58, 6.91], [6.36, 8.93, 0.27], [1.13, 10.76, 6.72]], "Ni": [[7.18, 8.54, 4.96], [10.45, 3.11, 3.88], [9.7, 6.46, 1.86], [5.12, 6.83, 0.86], [9.38, 2.17, 1.43], [6.84, 2.57, 1.94], [1.26, 0.71, 0.18], [3.58, 10.67, 6.37], [10.61, 8.62, 7.52], [7.77, 9.47, 7.2], [6.21, 1.02, 3.89], [5.93, 10.36, 5.86], [8.6, 3.18, 5.36], [3.65, 10.71, 10.78], [8.6, 8.76, 1.54], [0.5, 7.8, 4.9], [4.48, 9.89, 3.96], [1.16, 6.09, 3.19], [8.41, 1.71, 3.55], [2.76, 6.56, 5.13], [1.09, 4.4, 8.31], [4.54, 8.43, 5.89], [1.64, 7.73, 8.92], [7.84, 0.89, 5.8], [5.25, 5.28, 8.08], [1.77, 9.19, 0.18], [6.55, 9.43, 2.85], [9.19, 7.87, 3.75], [5.07, 0.55, 1.88], [9.52, 10.39, 3.15], [3.78, 3.79, 4.99], [3.92, 8.39, 10.16], [3.43, 3.56, 9.14], [5.82, 7.13, 9.4], [5.98, 0.33, 10.35], [7.62, 5.23, 8.8], [8.51, 4.2, 3.07], [3.83, 7.48, 7.87], [2.15, 8.59, 6.49], [10.12, 10.52, 0.86], [2.53, 10.42, 2.16], [1.48, 1.96, 5.15], [4.4, 9.03, 1.69], [0.87, 6.55, 6.86], [5.82, 4.78, 10.38], [9.08, 7.28, 6.3], [5.88, 3.1, 8.51], [2.7, 9.89, 8.58], [6.84, 4.28, 6.65], [8.28, 2.7, 7.79], [5.04, 5.7, 5.58], [10.09, 1.16, 5.12], [8.29, 7.7, 8.72], [4.67, 3.03, 2.84]], "Pt": [[3.08, 5.18, 7.14], [2.03, 3.6, 3.14], [0.43, 8.55, 2.3], [1.45, 1.65, 8.61], [5.07, 7.43, 3.67], [7.66, 0.3, 1.49], [7.54, 5.89, 4.78], [2.68, 7.18, 1.37], [9.51, 9.59, 5.47], [4.25, 1.12, 8.63], [9.66, 0.46, 7.66], [2.95, 1.91, 1.37], [1.11, 4.43, 5.52], [5.46, 2.07, 6.17], [3.59, 1.29, 4.16], [6.54, 7.16, 7.0], [5.43, 9.44, 8.33], [8.31, 10.06, 9.78], [7.74, 6.73, 0.17], [3.55, 4.5, 0.86], [9.46, 4.89, 7.01], [1.21, 10.31, 4.33], [10.25, 8.05, 10.52], [7.53, 2.36, 10.26], [10.72, 4.25, 1.64], [1.07, 5.77, 10.58], [6.14, 4.98, 2.19], [9.79, 3.89, 9.67]]}}, "density": {"method": "The volume that VASP's r²SCAN gave after the learned potential's quench.", "known_error": "Against 31 measured amorphous metals it was 3% high on average, and its root-mean-square error in a change was 9%.", "g_per_cm3": 12.0}, "resistivity": {"method": "Calculated by the Kubo–Greenwood formula, in r²SCAN without spin, by our plane-wave PAW DFT code, at 500 eV on a shifted 3×3×3 mesh. The formula's delta function is broadened to a half-width of 0.1 eV at 1/e of its height. The conductivity is averaged over the axes. The structure is VASP's relaxed one, with no thermal motion, so the temperature enters only by the Fermi function. Spin–orbit coupling, localisation beyond the cell, and a real sample's impurities, voids and surfaces are left out.", "known_error": "It narrowly missed our bar on 93 measured amorphous metals with under 40% of Mn, Fe and Co. It was about 10% low on average, and the root-mean-square error of the logarithm was 26% (32% among films), against 53% for one constant. By a split made afterwards, the 71 that are based on transition metals give 21% against 28%, with 83% of clearly different pairs in the right order, where our bar is 85%. All ten that measure over 300 µΩ cm came out at 0.4 to 0.7 of that. Only one of the 93 held nitrogen, and none was a boride or phosphide of an early transition metal.", "cautions": ["Some of these results are doubtful; see the notes after them."], "at_300_k_microohm_cm": 96.7, "at_other_broadenings_microohm_cm": {"0.05 eV": 91.1, "0.2 eV": 104.0, "0.4 eV": 115.0}, "notes_on_the_results": {"cautions": ["In this cell, Bragg reflections are stronger than in most of our glasses, and such partial order can lower the resistivity.", "In this cell, the program found no broadening at which the conductivity is level at 300 K.", "Among the 16 checked alloys that were calculated at under 100 µΩ cm, one constant did nearly as well as this method (27% against 24%), and so good a conductor can need a larger cell."]}}, "density_of_states": {"method": "Our sums over the same levels, in r²SCAN without spin, by our plane-wave PAW DFT code, each broadened by exp(−x²/s²) with s = 0.15 eV, and counting both spins.", "known_error": "It wasn't checked against measurements. A measured Sommerfeld coefficient is larger than the bare one, by the electrons' coupling to vibrations and spins.", "at_the_fermi_level_per_ev_and_atom": 1.2}, "run_times": ["r²SCAN ground state and Kubo–Greenwood sums in our DFT code (100 atoms): 238 s on 16 vCPUs (AMD EPYC)."]}